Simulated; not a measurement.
{"film": "amorphous InGaZnO₄", "defect": "one added O", "series": "Added O atoms in amorphous InGaZnO₄, from site to site", "method": "Plane-wave PAW DFT in our DFT code, at the one k-point (¼, ¼, ¼) and at the film's own fixed lattice. r²SCAN found the structures, with the middle of a smooth cutoff at 330 eV in the searches and then at 540 eV. HSE06, DD-PBE0 and HISS are single points at those structures, at 510 eV. DD-PBE0 has 1/ε∞ = 0.276 of exact exchange, by the film's calculated ε∞, and HISS is a double range-separated hybrid. An even number of electrons was relaxed without spin, and then tested for a lower magnetic state in r²SCAN, but in the hybrids only at a peroxide's saddles with a narrow gap. \"HSE06, relaxed\" is no single point, but has each structure converged again in HSE06. At each charge DFT relaxed starting structures about the site. Where a first round of those gave a form of the wanted sort, with an even number of electrons, a learned potential proposed more. The lowest form of that sort was taken, which needn't be the lowest in the cell. Where hops were searched, it then settled, step by step, into any lower minimum that it reaches with its charge kept, either over less than 0.2 eV or, if that minimum is no hop away, by a way no higher than its lowest hop. The film wasn't annealed about it. At −2 the added O is an oxide ion like the rest, and is taken to be the one that is left over when all O are matched to the perfect film's sites by the least movement. At 0 two O are bonded, as a peroxide. The first starts lay within about 3.5 Å of the chosen O, and were followed wherever they relaxed to. The charge −1, which has one hole within 4.2 Å of the added O, was searched from their forms. A single hole counts as trapped if two atoms have at least 0.45 of its spin in r²SCAN, by Hirshfeld's moments. r²SCAN tends to spread a hole, and to distort the film too little about it. It may find none where a hybrid would, and the hybrids' single points may bind one too weakly. That, or a missed form, would make the correlation energy U too low. So a hole was also relaxed in HSE06 directly, with the metals pushed back from one O near the defect, and the spin set there. It began from r²SCAN's lowest minimum, or from the form with no hole, and r²SCAN's starts may include its result. In \"HSE06, relaxed\", levels and comparisons between sites take the lower of the two forms, unless that hole went over 4.2 Å away. Where it's over 0.1 eV the lower, those comparisons leave out the other methods' values that involve this charge, as a film's means always do. They leave out those values in every method where HSE06's hole didn't stay at the defect, and r²SCAN's lies over 0.2 eV above one that spread or went elsewhere. A formation energy has the Fermi level at the same method's conduction edge, counts O from ½O₂ at rest, and has Kumagai and Oba's correction for a charge's images. A level (q/q′) is the Fermi level at which those charges' lowest forms tie. Unless they say otherwise, levels are counted from the same method's conduction edge in the perfect cell, with its atoms at rest, so a positive one is in the band. The valence edge is that cell's highest filled level, and a level under it means that the holes would rather be in the band. Two charges' forms may lie at different places, and what is calculated from both then includes the energy of that move. The edges are from a 2×2×2 mesh through Γ. Electrons that spread over more than a quarter of the atoms are the band's, and give no value. Atoms' charges and spins, lengths and harmonic wavenumbers are r²SCAN's, the last with all but the defect's own atoms held. A free energy adds the ideal gases, those atoms' modes and an O₂'s spin states, less the chosen O's three modes for each O of the film that those atoms include or replace, and no other change in the film's vibrations or edges. To see whether the glass itself had relaxed, each of r²SCAN's forms was undone and relaxed, which can miss a gain. A form one hop away wasn't, and may include one. It's the end of a hop that was recorded, and others may end lower. In, Ga and Zn count as bonded to O, F or N within 2.65, 2.35 and 2.5 Å, and to Cl within 0.35 more. Two anions are bonded within 2.1 Å, or 2.3 with Cl. A metal's count of O leaves out an added O₂. Its bond to O is broken or made if it passes that length by 0.15 Å on both sides. Coordinates are in Å from the middle of the defect's anions, or from the O that has most of a lone hole, as are a form's distances to the chosen site and to other forms. The film's change leaves out any atom that is added or taken out, with its bonds.", "film's_making": "The film is modelled by 8 cubic, periodic and stoichiometric cells of 168 atoms, with no surface and no hydrogen of their own. A learned potential cooled each from a melt, at 10 K/ps from 1,900 to 700 K, at no pressure. r²SCAN relaxed the cells to zero pressure, though a cube keeps a shear stress of about 1 GPa, and aged them: it put a vacancy (neutral, and +2) or a proton at each O, or a hydride beside each metal atom, relaxed, undid that and relaxed again, and kept any form that was over 0.04 eV lower with no O–O or metal–metal bond. A wider search can still find lower ones. A sputtered or ALD film isn't made so, and its structure may differ.", "known_errors": "At 30 sites of ten such defects in three compositions, r²SCAN's search was repeated with up to twice the starts and other random shakes. Of their 55 forms, 51 kept their energy within 0.05 eV. The other four differed by 0.3 to 0.5 eV (20 to 35% of r²SCAN's mean gap), two each way, so a search can miss a lower form. In cells four times as large, relaxed again in r²SCAN at the lower cutoff and with no new search, 55 formation energies moved by 0.13 eV, and 39 levels by 0.12 (root mean squares; both about 9% of that gap). Those of charged added O, of two holes and of two trapped electrons moved by up to 0.5. At the same structures, 16 r²SCAN levels differed in VASP by 0.04 eV, and 47 formation energies by 0.08 (root mean squares; 3 and 6% of that gap). From each method's conduction edge, 27 two-electron levels of added O, and of N, F or Cl in an O's place, lay on average 0.60 eV higher in r²SCAN than in the RPA with G₀W₀'s edge, and 0.42 higher in HSE06 (20 and 14% of G₀W₀'s gap). DD-PBE0's and HISS's differed from the RPA's by 2 and 4% of it (root mean squares).", "lab_check": "No energy or level of this defect in an amorphous film was compared with a measurement, so those and their trends with composition are unchecked. We found no sound measured energy of a peroxide of In, Ga or Zn. In crystals, the enthalpies of making Li₂O₂, SrO₂ and BaO₂ from their metals' oxides and O₂ were compared with measured ones, at 298 K and with r²SCAN's harmonic modes. HSE06's were too high by 0.29 eV for each added O (a root mean square; 49% of their size), which misses our bar of 0.2 eV, DD-PBE0's by 49%, HISS's by 41% and r²SCAN's by 27%. HSE06's changes between metals were off by 17% of the measured changes, within our bar of 50%. HSE06's gap of amorphous InGaZnO₄ is 21% under measured ones, and DD-PBE0's and HISS's are 8 to 9% over.", "cell": {"atoms": "In24 Ga24 Zn24 O96", "side_Å": 12.84, "film's_density_g/cm³": 5.84}, "site": "cell 5, site 92, an O that was chosen at random, apart from its cell's others", "cell's_gap_eV": {"r²SCAN": 1.36, "HSE06": 2.48, "DD-PBE0": 3.43, "HISS": 3.39, "HSE06, relaxed": 2.52}, "calculated_static_permittivity_in_the_correction": 13.1, "charges": [{"charge": "0", "starting_structures": "51", "it_is": "a peroxide ion", "bonds": ["O–O at 1.483 Å"], "its_anions": [{"atom": "O", "its_metals_(and_how_many_O_each_has)": "Zn at 1.95 Å (5 O), Zn at 2.06 Å (5 O)", "Bader_charge_e": -0.69}, {"atom": "O", "its_metals_(and_how_many_O_each_has)": "Ga at 1.90 Å (4 O), In at 2.32 Å (6 O)", "Bader_charge_e": -0.71}], "from_the_chosen_site_Å": 2.81, "film's_change": {"furthest_move": "In by 0.75 Å", "move_over_0.5_Å": "1 In and 1 Zn", "bonds_broken": "2 In–O and 1 Zn–O", "bonds_made": "1 In–O"}, "atoms_within_3.5_Å_xyz": "O 0.69 0.04 -0.28; O -0.69 -0.04 0.28; Ga -0.29 0.81 1.93; Zn 1.73 -1.49 -0.89; Zn 2.17 0.86 0.89; O 0.62 2.30 1.23; In -2.25 0.87 -1.19; O -0.54 1.94 -1.96; O 1.21 0.15 2.79; O 0.56 -0.77 -2.96; O 3.16 -0.70 0.32; O -2.00 -2.43 -1.12; Ga 0.52 1.03 -3.18; In -0.32 3.38 -0.40; O -2.24 2.58 0.26; O 0.98 -3.33 -0.26", "its_own_atoms'_wavenumbers_cm⁻¹": [876, 518, 454, 328, 288, 179], "highest_filled_Kohn–Sham_level,_where_it's_over_the_valence_edge_and_lies_at_the_defect,_from_the_conduction_edge_eV": {"r²SCAN": -1.17, "HSE06": -2.33, "HSE06, relaxed": -2.28}, "formation_energy_eV": {"r²SCAN": 0.54, "HSE06": 0.68, "DD-PBE0": 0.67, "HISS": 0.62, "HSE06, relaxed": 0.65}, "to_add_for_a_free_energy_eV": {"against": "0.2 bar of O₂"}}, {"charge": "−1", "starting_structures": "8, of which 6 trapped their charge on other atoms", "its_anions": [{"atom": "O", "its_metals_(and_how_many_O_each_has)": "Ga at 1.97 Å (5 O), Ga at 2.06 Å (5 O), In at 2.23 Å (6 O)", "Bader_charge_e": -1.15, "spin": 0.31}], "atoms_with_at_least_0.1_of_the_hole's_spin": [{"atom": "O", "its_metals_(and_how_many_O_each_has)": "Ga at 1.93 Å (5 O), In at 2.17 Å (6 O), In at 2.42 Å (6 O)", "Bader_charge_e": -0.98, "spin": 0.55, "is_the_defect's_own_atom": false}, {"atom": "O", "its_metals_(and_how_many_O_each_has)": "Ga at 1.97 Å (5 O), Ga at 2.06 Å (5 O), In at 2.23 Å (6 O)", "Bader_charge_e": -1.15, "spin": 0.31, "from_the_first_Å": 2.24, "is_the_defect's_own_atom": true}], "from_the_chosen_site_Å": 5.18, "film's_change": {"furthest_move": "In by 0.68 Å", "move_over_0.5_Å": "1 In and 1 O", "bonds_broken": "2 In–O", "bonds_made": "1 In–O"}, "atoms_within_3.5_Å_xyz": "O 0.00 0.00 0.00; Ga -0.46 -1.34 1.36; Ga 0.32 2.03 -0.03; In -2.01 0.20 -0.94; O 1.37 -0.75 1.61; O -2.34 -0.84 0.98; In 2.66 -0.37 -0.09; O -1.51 2.17 -0.57; O 2.04 1.67 -0.79; O 0.28 2.09 1.80; O -1.41 -1.61 -1.77; O 1.67 -1.89 -1.24; O -0.07 0.86 -2.73; In 0.40 -1.18 -2.70; O -0.35 -3.25 1.06", "formation_energy_eV": {"r²SCAN": 0.45, "HSE06": 0.75, "DD-PBE0": 0.37, "HISS": 0.5, "HSE06, relaxed": 0.69}, "of_which_the_images'_correction_in_r²SCAN_eV": 0.09, "the_hole_as_it_relaxed_in_HSE06_directly,_with_that_method's_lengths_and_spins": {"its_anions": [{"atom": "O", "its_metals_(and_how_many_O_each_has)": "Ga at 1.94 Å (5 O), Ga at 2.05 Å (5 O), In at 2.22 Å (6 O)", "spin": 0.3}], "atoms_with_at_least_0.1_of_the_hole's_spin": [{"atom": "O", "its_metals_(and_how_many_O_each_has)": "Ga at 1.95 Å (5 O), In at 2.16 Å (6 O), In at 2.47 Å (6 O)", "spin": 0.61, "is_the_defect's_own_atom": false}, {"atom": "O", "its_metals_(and_how_many_O_each_has)": "Ga at 1.94 Å (5 O), Ga at 2.05 Å (5 O), In at 2.22 Å (6 O)", "spin": 0.3, "from_the_first_Å": 2.2, "is_the_defect's_own_atom": true}], "from_the_chosen_site_Å": 5.14, "from_the_other_charges'_forms_Å": {"0": 7.4, "−2": 0.1}, "film's_change": {"furthest_move": "In by 0.75 Å", "move_over_0.5_Å": "1 In and 1 O", "bonds_broken": "2 In–O", "bonds_made": "1 In–O"}, "formation_energy_eV": {"HSE06, relaxed": 0.7}}}, {"charge": "−2", "starting_structures": "39", "it_is": "an oxide ion", "its_anions": [{"atom": "O", "its_metals_(and_how_many_O_each_has)": "Ga at 1.94 Å (5 O), Ga at 2.02 Å (5 O), In at 2.22 Å (6 O), In at 2.36 Å (7 O)", "Bader_charge_e": -1.33}], "from_the_chosen_site_Å": 5.21, "film's_change": {"furthest_move": "O by 1.26 Å", "move_over_0.5_Å": "1 O, 1 Ga, 1 Zn and 2 In", "bonds_broken": "2 In–O, 1 Ga–O and 1 Zn–O", "bonds_made": "2 In–O and 1 Ga–O"}, "atoms_within_3.5_Å_xyz": "O 0.00 0.00 0.00; Ga -0.53 -1.44 1.18; Ga 0.23 2.00 -0.04; In -1.92 0.14 -1.11; In 2.30 -0.50 -0.02; O 1.35 -1.58 1.59; O -2.42 -0.87 0.81; O 1.94 1.67 -0.85; O -1.61 2.13 -0.59; O 0.27 2.10 1.80; O -1.37 -1.73 -1.81; O 1.59 -1.89 -1.45; O -0.18 0.76 -2.81; In 0.32 -1.28 -2.95; O -0.80 -1.25 3.12", "its_own_atoms'_wavenumbers_cm⁻¹": [533, 435, 350], "formation_energy_eV": {"r²SCAN": -0.7, "HSE06": -0.79, "DD-PBE0": -1.59, "HISS": -1.59, "HSE06, relaxed": -0.87}, "of_which_the_images'_correction_in_r²SCAN_eV": 0.37, "to_add_for_a_free_energy_eV": {"against": "0.2 bar of O₂", "100 °C": 0.39}}], "between_the_charges'_forms_in_r²SCAN_Å": {"0 and −1": 7.5, "0 and −2": 7.5, "−1 and −2": 0.1}, "levels_from_the_conduction_edge_eV": {"(0/−2)": {"r²SCAN": -0.62, "HSE06": -0.73, "DD-PBE0": -1.13, "HISS": -1.11, "HSE06, relaxed": -0.76}, "(0/−1)": {"r²SCAN": -0.09, "HSE06": 0.07, "DD-PBE0": -0.3, "HISS": -0.12, "HSE06, relaxed": 0.05}, "(−1/−2)": {"r²SCAN": -1.16, "HSE06": -1.53, "DD-PBE0": -1.96, "HISS": -2.09, "HSE06, relaxed": -1.56}}, "those_levels_over_the_valence_edge_eV": {"(0/−2)": {"r²SCAN": 0.74, "HSE06": 1.75, "DD-PBE0": 2.3, "HISS": 2.29, "HSE06, relaxed": 1.76}, "(0/−1)": {"r²SCAN": 1.27, "HSE06": 2.55, "DD-PBE0": 3.13, "HISS": 3.27, "HSE06, relaxed": 2.56}, "(−1/−2)": {"r²SCAN": 0.2, "HSE06": 0.95, "DD-PBE0": 1.47, "HISS": 1.3, "HSE06, relaxed": 0.96}}, "correlation_energy_U,_the_second_electron's_level_less_the_first's_eV": {"r²SCAN": -1.06, "HSE06": -1.6, "DD-PBE0": -1.65, "HISS": -1.97, "HSE06, relaxed": -1.61}, "stablest_of_these_charges_at_the_conduction_edge,_before_any_hop": {"r²SCAN": "−2", "HSE06": "−2", "DD-PBE0": "−2", "HISS": "−2", "HSE06, relaxed": "−2"}, "those_methods_agree_on_it": true, "note_on_the_runs": "A run of rough relaxations has up to four, with the time of all and the steps of the longest.", "run_times": ["rough r²SCAN relaxations of a search, in our DFT code, 36 runs (168 to 169 atoms): 52 to 1,743 s each on 4 vCPUs (AMD EPYC, Intel Xeon).", "relaxations with a learned potential, and not DFT, 2 runs (169 atoms): 7 s each on one shared H100.", "r²SCAN relaxation and single point, in our DFT code, 3 runs (169 atoms): 133 to 630 s each on 8 vCPUs (AMD EPYC, Intel Xeon).", "single points in HSE06, DD-PBE0, HISS, with the search for lower states, in our DFT code, 3 runs (169 atoms): 40 to 109 s each on one H100.", "HSE06 relaxation and single point, in our DFT code, 4 runs (169 atoms): 26 to 89 s each on one H100.", "r²SCAN force constants by finite differences, in our DFT code, 3 runs (168 to 169 atoms): 182 to 512 s each on 8 vCPUs (AMD EPYC, Intel Xeon).", "the molecule O₂ in each method, in our DFT code (2 atoms): 231 s on 8 vCPUs (AMD EPYC).", "r²SCAN relaxation and single point, in our DFT code (168 atoms): 12 s on one H200.", "single points in HSE06, DD-PBE0, HISS, with the search for lower states, in our DFT code (168 atoms): 46 s on one H200.", "HSE06 relaxation and single point, in our DFT code (168 atoms): 19 s on one H200.", "single points in r²SCAN, HSE06, DD-PBE0, HISS, with the search for lower states, in our DFT code (168 atoms): 130 s on one H100.", "single points in HSE06, with the search for lower states, in our DFT code (168 atoms): 35 s on one H200."]}